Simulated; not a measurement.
{"formula": "RuCd2H6", "space_group": "Fm-3m", "property": "relaxed structure and formation energy", "method": {"name": "r²SCAN", "program": "dft", "known_error": "On compounds other than oxides and halides in our tests, it missed measured formation enthalpies by 0.06 eV per atom and volumes by 1.6% on average. Its competing phases and elements may have used any of our builds. Put on one zero, their energies agreed within 0.13 meV per atom in nine of ten, but about one magnetic run in fifty ended in another state."}, "notes": ["A learned potential took the relaxation's first steps, and DFT finished it. No distortion of lower symmetry was looked for, except any that an order of spins or orbitals brings, so the crystal may be unstable against one.", "The hull is built from a list of measured and predicted phases of these elements, in the same method. Most of those were relaxed by a learned potential and then loosely by DFT, which in a few left the potential's cell as it was.", "In our tests the cohesive energies of 22 transition metals missed by 0.4 eV per atom on average, and a compound carries its elements' errors in proportion.", "The formation energy leaves out zero-point energy, which matters with so much hydrogen.", "The formation energy is relative to hcp Ru, hcp Cd and H₂ molecules.", "The gap in r²SCAN is typically 20 to 30% too narrow, by our tests."], "values": {"formation_energy_eV_per_atom": -0.011, "energy_above_hull_meV_per_atom": 8, "cohesive_energy_eV_per_atom": 2.51, "band_gap_eV": 3.19, "gap_is_direct": false, "least_direct_gap_eV": 3.29, "density_g_per_cm3": 6.78, "volume_Å3_per_atom": 9.03, "magnetic_order": "none", "dimensions_of_bonding": 3, "is_polar": false, "nearest_neighbours_Å": {"Ru–H": 1.68, "Cd–H": 2.43}, "neighbours": {"Ru": "6 H at 1.68 Å and 8 Cd at 2.98 Å [RuH₆ octahedron]", "Cd": "12 H at 2.43 Å and 4 Ru at 2.98 Å [CdH₁₂ cuboctahedron]", "H": "1 Ru at 1.68 Å and 4 Cd at 2.43 Å"}, "shortest_distances_of_other_pairs_Å": {"Cd–Cd": 3.44}, "lowest_mixture_of_other_formulas": [{"formula": "H2", "share_of_atoms": 0.667}, {"formula": "RuCd13", "space_group": "C2/m", "share_of_atoms": 0.239, "formation_energy_eV_per_atom": -0.004, "structure_is_by_analogy": true}, {"formula": "Ru", "share_of_atoms": 0.094}], "energy_above_that_mixture_meV_per_atom": -11}, "structure": {"cell": {"a": 6.875}, "sites": [["Ru", "4a", 0, 0, 0], ["Cd", "8c", 0.25, 0.25, 0.25], ["H", "24e", 0.2437, 0, 0]], "relaxed_in": "r²SCAN", "before_relaxation": {"source": "a calculated one from the Alexandria database", "space_group": "Fm-3m", "cell": {"a": 6.896}, "sites": [["Ru", "4a", 0, 0, 0], ["Cd", "8c", 0.25, 0.25, 0.25], ["H", "24e", 0.245, 0, 0]]}}, "notes_on_the_results": {"notes": ["Through its 6 H, Ru shares faces with 8 Cd. Through its 12 H, Cd shares faces with 4 Ru and 6 Cd, and corners with 12 Cd.", "The crystal lies 8 meV per atom above another structure of this formula, one from our own calculations in space group R-3. That structure has a formation energy of −0.020 eV per atom and 9.2 Å³ per atom, and is listed with 9 atoms in its primitive cell. On its own mesh of k-points, that structure's gap is 3.2 eV in r²SCAN.", "The relaxed crystal is itself among the listed phases, one from our own calculations.", "No moments survive from a start with parallel spins.", "The band gap is indirect, from a point near k = (0.5, 0, 0) to L. The least direct gap lies at a point near k = (0.67, 0, 0). Here k is in the reciprocal axes of the conventional cell."]}, "run_times": {"relaxation_and_ground_state": ["The learned potential PET-MAD, first guess at the structure, which DFT may not use (9 atoms): 20 s on 4 vCPUs (Intel Xeon).", "r²SCAN single point, 2 runs (9 atoms): 9 s (5×5×5 k-mesh, spin-polarised) and 9 s (8×8×8 k-mesh) on 4 vCPUs (Intel Xeon).", "r²SCAN relaxation (9 atoms, 5×5×5 k-mesh, 7 steps): 11 s on 4 vCPUs (Intel Xeon).", "r²SCAN single point with band energies, 2 runs (9 atoms, 5×5×5 k-mesh): 6 s (bands at 23 k-points) and 9 s (bands at 48 k-points) on 4 vCPUs (Intel Xeon).", "Together these used 4.3 vCPU-minutes."]}}